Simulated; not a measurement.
{"formula": "SrPb5S6", "space_group": "C2/m", "property": "refractive index and optical absorption", "method": {"name": "r²SCAN with spin–orbit coupling, by independent particles, with the shift that would give HSE06's gap without the coupling, and without excitons, local fields or phonons", "program": "dft", "known_error": "In our tests it missed 15 measured gaps of compounds of Tl, Pb or Bi by 0.4 eV on average, mostly too low, and eight refractive indices were 4% too high."}, "notes": ["Each transition is smeared by 0.1 eV, which limits how well an onset is placed.", "The remaining notes are on the crystal's structure and ground state.", "Without spin–orbit coupling, the gap in r²SCAN+rVV10 of a compound of Pb, Bi or Po can be far wider than the real one, as it is in PbTe and Bi₂Te₃.", "With spin–orbit coupling a gap in r²SCAN+rVV10 is usually too narrow, so it needn't be nearer the real one than the gap without."], "structure": {"cell": {"a": 7.296, "b": 12.637, "c": 7.298, "beta": 109.47}, "sites": [["Sr", "2a", 0, 0, 0], ["Pb", "2d", 0, 0.5, 0.5], ["Pb", "4g", 0, 0.3334, 0], ["Pb", "4h", 0, 0.1668, 0.5], ["S", "4i", 0.2495, 0, 0.7503], ["S", "8j", 0.2493, 0.1665, 0.2491]], "relaxed_in": "r²SCAN+rVV10", "starting_structure": "a calculated one from the Alexandria database"}, "values": {"refractive_index_at_long_wavelengths": 3.55, "electronic_permittivity": 12.6, "refractive_index_at_589_nm": 4.28, "refractive_index_at_589_nm_by_polarisation": {"at 42° from c": 4.22, "at 23° from a": 4.28, "along b": 4.35}, "birefringence_at_long_wavelengths": 0.048, "birefringence_at_589_nm": 0.139, "abbe_number": null, "onset_of_direct_absorption_at_1_per_μm_eV": 1.19, "onset_above_band_gap_eV": 0.18, "onset_of_direct_absorption_at_10_per_μm_eV": 1.7, "direct_absorption_at_589_nm_per_μm": 22, "efficiency_of_an_ideal_solar_cell_0.5_μm_thick_by_direct_absorption_percent": 27.8}, "ground_state": {"method": "r²SCAN+rVV10", "program": "dft", "energy_above_hull_meV_per_atom": 6, "magnetic_order": "none"}, "notes_on_the_results": {"notes": ["Every transition is moved up by 0.21 eV, which without the coupling would make the least direct gap 1.49 eV, as in HSE06. The coupling narrows r²SCAN's least direct gap by 0.48 eV, to 0.80 eV, which the shift makes 1.01 eV. It narrows r²SCAN's band gap by 0.48 eV, and the same change turns the 1.49 eV in HSE06 into 1.01 eV.", "The polarisations' onsets lie close together: their spread, from where one reaches 1 per μm to where all do, is 0.02 eV.", "Up to 8 eV, the mean ε₂, smoothed by 0.1 eV, has a peak of 20 at 3.5 eV.", "Light of 589 nm lies above the direct gap, so the index there is the real part of a complex one, which we haven't tested and which can change fast with the wavelength. The mean index doesn't rise from 656 nm to 486, where it is 4.12 and 4.08, so it has no Abbe number.", "Sunlight (AM1.5G) offers 47.6 mA/cm² above the band gap of 1.01 eV, of which a film 500 nm thick on a mirror, with no reflection at its front, absorbs 42.0. With only the radiative loss of a perfect absorber with that gap, a film's efficiency would be 27.8%.", "Without the coupling, by the same functional and shift, absorption would reach 1 per μm at 1.70 eV, which is 0.21 eV above its band gap of 1.49 eV; the spread between polarisations would be 0.08 eV; at 589 nm the absorption would be 5.3 per μm and the index 4.06; a film's efficiency would be 25.4%."]}, "run_times": {"this_property": ["r²SCAN single point, 2 runs (12 atoms): 9 s (32 k-points) and 19 s (5×5×5 k-mesh) on 4 vCPUs (Intel Xeon).", "r²SCAN single point with band energies (12 atoms, 32 k-points, bands at 79 k-points): 15 s on 16 vCPUs (Intel Xeon).", "r²SCAN single point with band energies, 2 runs (12 atoms, 32 k-points): 14 s (bands at 17 k-points) and 20 s (bands at 38 k-points) on 4 vCPUs (Intel Xeon).", "HSE06 single point with band energies (12 atoms, 60 k-points, bands at 5 k-points): 26 s on 16 vCPUs (AMD EPYC).", "r²SCAN+SOC single point with band energies (12 atoms, 32 k-points, with a search for the band edges over many further k-points): 21 s on 16 vCPUs (Intel Xeon).", "r²SCAN+SOC single point with independent-particle optics (12 atoms, 5×5×5 k-mesh, 10×10×10 k-mesh for the optics, 242 bands): 4.8 min on 16 vCPUs (AMD EPYC).", "r²SCAN single point with independent-particle optics (12 atoms, 5×5×5 k-mesh, 10×10×10 k-mesh for the optics, 121 bands): 53 s on 16 vCPUs (Intel Xeon).", "r²SCAN single point with independent-particle optics (12 atoms, 63 k-points, 121 bands, k·p interpolation between the k-points): 91 s on 4 vCPUs (Intel Xeon).", "Together these used 2.0 vCPU-hours."]}}